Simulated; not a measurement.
{"formula": "AcAmZr2O7", "space_group": "Imma", "property": "refractive index and optical absorption", "method": {"name": "r²SCAN by independent particles, moved to HSE06's gap, without excitons, local fields, phonons or spin–orbit coupling", "program": "dft", "known_error": "We have no test on magnets, and in our tests on 54 other crystals with direct gaps over 1.2 eV, it missed the refractive index measured below the gap by 3% on average."}, "notes": ["Spin–orbit coupling, which is left out, splits a partly filled f shell, and may change the gap and this spectrum markedly.", "The onsets share the error of HSE06's gap. We have no test on such magnets, and in our tests on four magnetic dioxides of actinides HSE06 missed the measured gap by 0.3 eV on average.", "Coordinates of k are in the reciprocal axes of the conventional cell.", "The remaining notes are on the crystal's structure and ground state.", "Nearly all the compounds of Am from which the hull is built are copies of like elements' compounds, so a missing competing phase is likelier than usual.", "A partly filled 5f shell has several states in r²SCAN, and a calculation can end in one that is up to 0.1 eV per atom above the lowest, with another gap and another ranking of the magnetic orders. In our tests against measurement, r²SCAN bound trivalent americium too weakly, by about 0.8 eV for each Am atom, and tetravalent by 0.4. So it can make americium divalent where it really isn't.", "The ground state's moments on americium are the spins alone, without the orbital moments that spin–orbit coupling brings. In trivalent americium, the usual kind, the orbital moment cancels the spin, so americium may really have no moment.", "r²SCAN puts the filled 5f levels of americium too high and the empty ones too low, so the real gap may be much wider than r²SCAN's, as it was by 1.5 to 2 eV in our tests of three dioxides.", "With spin–orbit coupling a gap in r²SCAN is usually too narrow, so it needn't be nearer the real one than the gap without.", "r²SCAN can choose the wrong magnetic order, or give one to a crystal that really has none."], "caution": "Some of these results are doubtful; see the notes after them.", "structure": {"cell": {"a": 7.666, "b": 7.653, "c": 10.857}, "sites": [["Ac", "4c", 0.25, 0.25, 0.25], ["Am", "4a", 0, 0, 0], ["Zr", "4b", 0, 0, 0.5], ["Zr", "4d", 0.25, 0.25, 0.75], ["O", "4e", 0, 0.25, 0.1114], ["O", "4e", 0, 0.25, 0.4202], ["O", "4e", 0, 0.25, 0.8316], ["O", "16j", 0.2071, 0.0448, 0.6239]], "relaxed_in": "r²SCAN", "starting_structure": "a guess, made by putting other elements into another crystal's structure, with its cell estimated from like compounds, by learned potentials and a fit to DFT's volumes"}, "values": {"refractive_index_at_long_wavelengths": 1.99, "electronic_permittivity": 3.94, "refractive_index_at_589_nm": 2.02, "refractive_index_at_589_nm_by_polarisation": {"along a": 2.0, "along b": 2.06, "along c": 2.0}, "birefringence_at_long_wavelengths": 0.052, "birefringence_at_589_nm": 0.069, "abbe_number": 35, "onset_of_direct_absorption_at_1_per_μm_eV": 3.36, "onset_above_band_gap_eV": 0.15, "onset_of_direct_absorption_at_10_per_μm_eV": 3.4, "direct_absorption_at_589_nm_per_μm": 0, "efficiency_of_an_ideal_solar_cell_0.5_μm_thick_by_direct_absorption_percent": 1.4}, "ground_state": {"method": "r²SCAN", "program": "dft", "energy_above_hull_meV_per_atom": 4, "magnetic_order": "ferromagnetic", "kind_of_order_is_decided_in_this_method": false}, "notes_on_the_results": {"notes": ["Every transition is moved up by 2.52 eV, which makes the least direct gap 3.29 eV, as in HSE06. The band gap in HSE06 is 3.21 eV, and without phonons nothing is absorbed between the two.", "The transition across r²SCAN's least direct gap, at a point near k = (0, 0, 0.29), is forbidden or nearly so: its Kane energy 2|p|²/m is under 0.01 eV. No transition at that point up to 3.0 eV higher has a mean Kane energy of 1 eV.", "The polarisations' onsets lie close together: their spread, from where one reaches 1 per μm to where all do, is 0.02 eV.", "Up to 10 eV, the mean ε₂, smoothed by 0.1 eV, has 5 peaks, of which the lowest in energy and the most prominent are 0.62 at 3.4 eV, 0.42 at 4.4 eV, 1.1 at 6.5 eV and 6.4 at 8.8 eV.", "The shift exceeds the gap that it corrects, so the strength of the absorption near the edge is uncertain. Where that absorption is strong, the index is uncertain too, even at long wavelengths. In a magnet one shift for all transitions is crude, and those within an ion's own shell, which colour many such crystals, are missing. With Am, spin–orbit coupling could lower the edge by anything from almost nothing to about 1.2 eV, and no value from this spectrum is corrected for that. If p, d or f levels of Am form a band edge, spin–orbit coupling mixes them, which can brighten a weak or forbidden transition, though not one that parity forbids. r²SCAN misplaces the f levels of Am, so the transitions from or to them are unreliable.", "The remaining notes are on the crystal's structure and ground state.", "The magnetic order is undecided, since the lowest states are too close to rank with confidence."]}, "run_times": {"this_property": ["HSE06 single point with band energies, 2 runs (22 atoms, 16 k-points, bands at 5 k-points, spin-polarised): 4.2 to 5.3 min each on 32 vCPUs (Intel Xeon).", "PBEsol+U single point, 2 runs (22 atoms, 2×2×2 k-mesh, spin-polarised): 22 to 32 s each on 4 vCPUs (Intel Xeon).", "PBEsol+U search for the lowest filling of the orbitals (22 atoms, 2×2×2 k-mesh, spin-polarised, light settings): 58 s on 4 vCPUs (Intel Xeon).", "r²SCAN single point with independent-particle optics, 2 runs (22 atoms, 128 k-points, spin-polarised): 73 s (1 k-point for the optics, 97 empty bands) and 15 min (136 empty bands, k·p interpolation between the k-points) on 16 vCPUs (Intel Xeon).", "Together these used 9.6 vCPU-hours."]}}